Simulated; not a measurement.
{"formula": "Sc3Cu2", "space_group": "P4/mbm", "property": "magnetic ground state among collinear orders", "method": {"name": "r²SCAN", "program": "dft", "known_error": "On metals with no moment on V to Ni or in an f shell in our tests, it told rightly whether a magnet has a net moment or is an antiferromagnet in 4 of 7, gave moments to 7 of 18 that have no magnetic order, and made weak magnets' moments several times too large. Its competing phases and elements may have used any of our builds. Put on one zero, their energies agreed within 0.13 meV per atom in nine of ten, but about one magnetic run in fifty ended in another state."}, "notes": ["The moments are spins alone, and a site's is that within a sphere whose radius is about 0.4 of its atom's shortest bond.", "A label such as Sc1 counts that element's sites, in the structure's order."], "caution": "Some of these results are doubtful; see the notes after them.", "structure": {"cell": {"a": 7.414, "c": 3.445}, "sites": [["Sc", "2a", 0, 0, 0], ["Sc", "4h", 0.1636, 0.6636, 0.5], ["Cu", "4g", 0.3737, 0.8737, 0]], "relaxed_in": "r²SCAN", "starting_structure": "a guess, made by putting other elements into a known structure and scaling its cell"}, "values": {"magnetic_order": "ferromagnetic", "kind_of_order_is_decided_in_this_method": true, "net_moment_μB_per_formula_unit": 1.42, "magnetisation_T": 0.17, "site_moments_μB": {"Sc1": 0.33, "Sc2": 0.16, "Cu": 0.04}, "spin_polarisation_at_fermi_level_percent": -6, "list_of_orders": [{"order": "parallel spins", "energy_meV_per_magnetic_atom": 0}, {"order": "spins opposed in all of the Sc1–Sc1 pairs at 3.45 Å (0.2 μB on only 1/3 of the Sc)", "energy_meV_per_magnetic_atom": 5.9}, {"order": "no moments", "energy_meV_per_magnetic_atom": 11.9}]}, "ground_state": {"method": "r²SCAN", "program": "dft", "energy_above_hull_meV_per_atom": 68}, "notes_on_the_results": {"notes": ["By their coarse meshes of k-points, the list's energies can be several meV off.", "The polarisation is averaged over about 0.1 eV, and is negative since it favours the minority spin.", "Another structure of this formula, one from Alexandria in space group P4/mmm, lies 35 meV per atom below the crystal.", "DFT often gives a metal weak moments that the real one lacks, so this one's may not be real.", "This is the lowest state found from 14 collinear starts. The list's distances and energies, per Sc, are from rougher runs with fewer k-points, on the structure relaxed from parallel spins. With the full k-points, and relaxed only where that promised a gain, the best other state lies 7.2 meV per Sc higher."]}}